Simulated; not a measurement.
{"formula": "VPt2", "space_group": "Immm", "property": "core-level shift in X-ray photoemission", "of": {"line": "V 2p", "reference": "vanadium, in space group 229"}, "method": {"name": "r²SCAN without spin–orbit coupling, with a core electron lifted to the Fermi level on one atom in a supercell of 36 atoms, and the valence electrons relaxed (ΔSCF). Our own script subtracts the reference crystal's result", "program": "VASP 6.6.1", "known_error": "Our only tests on magnets were ten lines of Fe, Co, Ni, NiO, Co₃Sn₂S₂, CuBi₂O₄ and VN (to which r²SCAN gives moments), of which divalent Cu's lay 1.5 eV below the measured one, and the others from 0.7 below to 0.4 above, while in ionic oxides without moments most lines were about 1 eV too high."}, "notes": ["A positive shift is a higher binding energy than the reference's. The initial-state part is from the level's depth in the ground state, and the screening part is positive where the hole is screened less well than in the reference. Satellites, vibrations and surfaces are left out.", "The level's depth is from the crystal's own cell, and the screening part from two runs of the supercell with the same settings, with the hole and without. There the hole's atom is a species of its own, and the others may have softer PAW files.", "The reference was calculated at its measured structure."], "caution": "The crystal's structure or ground state is in some doubt; see the notes after the results.", "structure": {"cell": {"a": 2.73, "b": 3.823, "c": 8.363}, "sites": [["V", "2a", 0, 0, 0], ["Pt", "4i", 0, 0, 0.3383]], "relaxed_in": "r²SCAN", "starting_structure": "a measured one from the Crystallography Open Database"}, "values": {"binding_energy_from_the_fermi_level_eV": 512.41, "binding_energy_shift_eV": 0.31, "initial_state_part_eV": 0.83, "screening_part_eV": -0.52, "counted_from": "the Fermi level", "reference_counted_from": "the Fermi level"}, "ground_state": {"method": "r²SCAN", "program": "our DFT code", "energy_above_hull_meV_per_atom": 0, "magnetic_order": "antiferromagnetic"}, "notes_on_the_results": {"notes": ["The spins were started in the crystal's antiferromagnetic order. The reference, vanadium, is calculated with no moments allowed, so any shift includes what the moments themselves do. The calculated moment on V, if it is real, would split the line into a multiplet. That is left out, since the level is averaged over both spins, so a spectrum's tallest peak may lie elsewhere. The hole changes its atom's valence moment from 1.1 to 2.9 μB. A real line then has satellites, and this is the energy of its best screened part.", "The remaining notes are on the crystal's structure and ground state.", "Only some starts reach its moments, and DFT often gives such a metal moments that the real one lacks, so this one's may not be real."]}, "run_times": {"this_property": ["VASP, r²SCAN ground state with its core levels, 2 runs: 14 s (1 atom, 25×25×25 k-mesh) and 8.9 min (6 atoms, 972 k-points, spin-polarised) on 16 vCPUs (AMD EPYC).", "VASP, r²SCAN ΔSCF core-level binding energy from a ground state and a core-hole run, 2 runs: 2.9 min (27 atoms, 4×4×4 k-mesh) and 44 min (36 atoms, 48 k-points, spin-polarised) on 16 vCPUs.", "Together these used 15 vCPU-hours.", "Its runs, timed or not, include those on its reference."]}}